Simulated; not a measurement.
{"reaction": "AsH2(SH) → AsH2 + SH", "what": "Loss of SH from (sulfanyl)arsine as a radical, in the gas", "ligands": {"SH": "sulfanyl"}, "about": "Each species is calculated as one uncharged molecule in vacuum, in its lowest form found, whatever its form in a real solid, liquid or vapour. Molecules are chosen to fill series, and some have never been made.", "series": ["Loss of SH from MH2(SH) as a radical, in the gas", "Loss of X from AsH2X as a radical, in the gas", "Loss of SH from As(SH)Z2 as a radical, in the gas"], "method": {"program": "The DFT code, in Gaussian basis sets, with all electrons and scalar relativity (X2C).", "structures": "Shapes, conformers and spins were searched with the learned potential OrbMol-v2. The lowest few of each spin were then relaxed in PBE0-D3(BJ), which also gave the harmonic vibrations. That used x2c-TZVPPall on C and H, and the energies' basis on other atoms.", "energies": "Single points on those structures, each with a search for lower electronic states, in x2c-TZVPPall (quadruple zeta from K on) with added diffuse functions, and with no counterpoise correction. Open shells are unrestricted, and so is a singlet where that lowers it. Each species has the spin that is lowest in ωB97M-V, which is the main method. ωB97M(2) is a double hybrid.", "CCSD(T)": "On restricted Hartree–Fock orbitals, in x2c-TZVPPall, plus MP2's change on going to x2c-QZVPPall with added diffuse functions. Hf to Hg instead have cc-pwCVTZ-PP and cc-pwCVQZ-PP, with core potentials. The valence is correlated, with any shells just under it, and the rest is frozen. It isn't extrapolated to a complete basis.", "thermal_terms": "An ideal gas at 1 bar, of rigid rotors with PBE0-D3(BJ)'s unscaled harmonic vibrations. The entropy of modes under about 100 cm⁻¹ is damped by Grimme's formula. Only one conformer counts, so entropies and free energies of floppy molecules are rough. All the methods share these terms, and the spin–orbit shift.", "charges_and_bond_orders": "Intrinsic charges and spin populations come from the DFT code's own form of intrinsic atomic orbitals, and bond orders are Wiberg–Mayer indices in similar orbitals.", "spin_orbit_coupling": "Only degenerate radicals' first-order lowering is counted, from their PBE0 orbitals, or for a free atom from the DFT code's built-in PBE atom."}, "check_against_measurements": "This reaction counts as unchecked, as the check had too few cases like it. On 36 measured main-group bond enthalpies (nearly all to H, halogens or alkyls, and none of them to Ga or In), ωB97M-V is off by a mean of 10 kJ/mol (3.1%), and passes the marks that were set beforehand.", "check_of_the_search": "Of 139 random reactions that were searched again, with 2.5 times the effort and other random starts, 0 of 263 species and 2 of 32 saddles came out over 4 kJ/mol lower. The largest fall in a barrier was 41 kJ/mol (13%). The reaction enthalpies moved by a mean of 0.1 kJ/mol (0.04%). That leaves out 1 whose repeat hadn't ended.", "products_less_reactants": {"enthalpy_at_298_K_kJ_per_mol": {"ωB97M-V": 251.4, "PBE0-D3(BJ)": 256.0, "r²SCAN-D4": 248.1, "ωB97M(2)": 255.8, "CCSD(T)": 247.0}, "agreement": "The 5 values agree on its sign. They span 9 kJ/mol, or 4% of ωB97M-V's.", "its_parts_kJ_per_mol": {"ωB97M-V electronic energy": 264.7, "spin–orbit shift": -2.3, "PBE0-D3(BJ) zero-point energy": -17.1, "heating to 298 K": 6.1}, "PBE0-D3(BJ)_entropy_at_298_K_J_per_mol_K": 139, "ωB97M-V_Gibbs_energy_at_1_bar_kJ_per_mol": {"298 K": 210, "500 K": 181, "700 K": 153}, "D3(BJ)_dispersion's_part_of_PBE0's_value_kJ_per_mol": 5.5}, "the_broken_bond_in_PBE0-D3(BJ)": {"ligand": "SH", "distances_Å": {"As–S": 2.244}, "bond_order": 1.0, "relaxed_force_constant_N_per_m": 206, "ligand's_intrinsic_charge_e": -0.16, "ligand's_Bader_charge_e": -0.32, "electronic_energy_to_part_the_unrelaxed_fragments_kJ_per_mol": 269, "their_relaxation_afterwards_kJ_per_mol": {"the rest": 0, "the ligand": 0}}, "ceilings_on_the_rate": {"method": "A rough ceiling, as no path was searched: the equilibrium constant, times the rate at which the two products would rejoin if every collision of hard spheres 5 Å across did so, and at most kT/h. A barrier to rejoining, a change of spin or the need to line up makes the real rate lower, perhaps by powers of ten. It's the forward rate alone, in the high-pressure limit, so a small molecule at a reactor's pressure can be far slower, and a surface far faster. The rates aren't checked against measurements, and an error of 10 kJ/mol changes one 8-fold at 300 °C. The methods share their entropies, whose error can be tenfold too, and isn't in the spread.", "200 °C": {"log10_of_the_rate_per_s": {"ωB97M-V": -10.6, "PBE0-D3(BJ)": -11.1, "r²SCAN-D4": -10.2, "ωB97M(2)": -11.0, "CCSD(T)": -10.1}, "spread_across_methods_in_powers_of_ten": 1.0, "in_ωB97M-V": {"set_by": "the products' parting", "ΔH_kJ_per_mol": 252, "log10_of_the_prefactor_of_exp(−ΔH/RT)_per_s": 17.3}}, "300 °C": {"log10_of_the_rate_per_s": {"ωB97M-V": -5.7, "PBE0-D3(BJ)": -6.2, "r²SCAN-D4": -5.4, "ωB97M(2)": -6.1, "CCSD(T)": -5.3}, "spread_across_methods_in_powers_of_ten": 0.8, "in_ωB97M-V": {"set_by": "the products' parting", "ΔH_kJ_per_mol": 252, "log10_of_the_prefactor_of_exp(−ΔH/RT)_per_s": 17.2}}, "400 °C": {"log10_of_the_rate_per_s": {"ωB97M-V": -2.4, "PBE0-D3(BJ)": -2.7, "r²SCAN-D4": -2.1, "ωB97M(2)": -2.7, "CCSD(T)": -2.0}, "spread_across_methods_in_powers_of_ten": 0.7, "in_ωB97M-V": {"set_by": "the products' parting", "ΔH_kJ_per_mol": 251, "log10_of_the_prefactor_of_exp(−ΔH/RT)_per_s": 17.1}}}, "species": [{"species": "AsH2(SH)", "name": "(sulfanyl)arsine", "formula": "H3AsS", "spin": "singlet", "starts_relaxed": {"by the learned potential": 24, "by DFT, until clearly higher": 4}, "in_PBE0-D3(BJ)": {"bonds_to_the_centre": [{"ligand": "H", "count": 2, "distances_Å": {"As–H": 1.52}, "bond_order": 0.97, "relaxed_force_constant_N_per_m": 277, "ligand's_intrinsic_charge_e": -0.01}, {"ligand": "SH", "count": 1, "distances_Å": {"As–S": 2.244}, "bond_order": 1.0, "relaxed_force_constant_N_per_m": 206, "ligand's_intrinsic_charge_e": -0.16}], "angles_degrees": {"H–As–H": [91], "H–As–S": [95]}, "centre's_charge_e": {"intrinsic": 0.19, "Bader": 0.84}, "dipole_moment_D": 1.04, "highest_filled_level_eV": -7.33, "orbital_gap_eV": 6.34, "zero_point_energy_kJ_per_mol": 65.5, "entropy_at_298_K_J_per_mol_K": 282, "strongest_harmonic_infrared_bands_[cm⁻¹,km/mol]": [[161, 11], [392, 16], [672, 8], [1014, 19], [2189, 168]], "atoms_Å": "As 0.000 0.000 0.000; H 0.077 -1.021 -1.123; H 0.884 0.969 -0.769; S -1.938 0.908 -0.678; H -2.455 0.923 0.559"}}, {"species": "AsH2", "name": "arsenic dihydride", "formula": "H2As", "spin": "doublet", "⟨S²⟩_in_ωB97M-V": 0.753, "starts_relaxed": {"by the learned potential": 8, "by DFT, until clearly higher": 3}, "in_PBE0-D3(BJ)": {"bonds_to_the_centre": [{"ligand": "H", "count": 2, "distances_Å": {"As–H": 1.523}, "bond_order": 1.0, "relaxed_force_constant_N_per_m": 280, "ligand's_intrinsic_charge_e": -0.01}], "angles_degrees": {"H–As–H": [91]}, "centre's_charge_e": {"intrinsic": 0.02, "Bader": 0.55}, "centre's_intrinsic_spin_population": 1.05, "dipole_moment_D": 0.19, "highest_filled_level_eV": -6.86, "orbital_gap_eV": 3.76, "zero_point_energy_kJ_per_mol": 32.2, "entropy_at_298_K_J_per_mol_K": 225, "strongest_harmonic_infrared_bands_[cm⁻¹,km/mol]": [[1001, 18], [2181, 99], [2194, 110]], "atoms_Å": "As 0.000 0.000 0.000; H -0.343 -0.314 1.450; H 1.233 -0.890 0.081"}}, {"species": "SH", "name": "sulfanyl radical", "formula": "HS", "smiles": "[SH]", "spin": "doublet", "⟨S²⟩_in_ωB97M-V": 0.753}], "run_times": ["search over shapes, conformers and spins, with the learned potential OrbMol-v2, 3 runs (2 to 5 atoms): 10 to 34 s each on 4 vCPUs (AMD EPYC).", "PBE0-D3(BJ) relaxations and vibrations, in the DFT code, 3 runs (2 to 5 atoms): 5 to 84 s each on 4 vCPUs (AMD EPYC).", "single points in four functionals, with PBE0's charges and bond orders, in the DFT code, 3 runs (2 to 5 atoms): 8 to 26 s each on 4 vCPUs (AMD EPYC).", "CCSD(T) in a triple-zeta basis, and MP2 in a quadruple-zeta one, in the DFT code, 3 runs (2 to 5 atoms): 4 to 14 s each on 4 vCPUs (AMD EPYC).", "PBE0-D3(BJ) single points of the two unrelaxed fragments, in the DFT code (3 atoms): 7 s on 4 vCPUs (AMD EPYC)."]}